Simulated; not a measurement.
{"series": "Capture at the levels of Au_Zn in zinc-blende ZnSe", "what_changes": "the charge", "about": "These values are gathered from the members' own records, and the series may have further members that aren't given here. A pair of members is compared in the methods that have both. The methods disagree on it if two put it in opposite orders, each by more than any stated margin, and it's otherwise too close to tell if one is within that margin. Signs are counted likewise. A percentage is null where the mean size is within the margin. Agreement between methods doesn't show that they're right.", "quantities": [{"quantity": "the level above the valence band, in eV", "methods_and_checks": ["DFT, in supercells of 120 to 224 sites, with the screened hybrid HSE06, r²SCAN with 1/ε∞ of exact exchange (DD-r²SCAN), the middle-range hybrid HISS and plain r²SCAN. Each has its own band edges and its own curves, along the line between the two charges' minima. A small v is a vacancy. HSE06's levels passed their lab check, missing 55 measured ones, mostly in Si, Ge and GaN, by 0.13 eV on average (10% of the gap), while HISS's and r²SCAN's failed it. HSE06's differences within a host missed by 0.14 eV, nearly their own mean size, its only three in oxides were about 0.4 eV too shallow, and no gate oxide or silicon nitride was checked."], "members": [{"member": "(+1/0)", "HSE06": 0.13, "DD-r²SCAN": 0.28, "HISS": 0.2, "r²SCAN": 0.05}, {"member": "(0/-1)", "HSE06": 0.7, "DD-r²SCAN": 0.87, "HISS": 0.83, "r²SCAN": 0.51}], "agreement": {"margin": 0.03, "all methods": {"on_each_member's_sign": {"agree": 2, "disagree": 0}, "on_each_pair's_order": {"disagree": 0}}, "DD-r²SCAN against HSE06": {"on_each_member's_sign": {"agree": 2, "disagree": 0}, "on_each_pair's_order": {"disagree": 0}, "mean_difference": 0.16, "mean_absolute_difference_as_percent_of_the_mean_size": 38.6, "mean_absolute_difference_in_changes_between_members_as_percent_of_their_mean_size": 3.5}, "HISS against HSE06": {"on_each_member's_sign": {"agree": 2, "disagree": 0}, "on_each_pair's_order": {"disagree": 0}, "mean_difference": 0.1, "mean_absolute_difference_as_percent_of_the_mean_size": 24.1, "mean_absolute_difference_in_changes_between_members_as_percent_of_their_mean_size": 10.5}, "r²SCAN against HSE06": {"on_each_member's_sign": {"agree": 2, "disagree": 0}, "on_each_pair's_order": {"disagree": 0}, "mean_difference": -0.135, "mean_absolute_difference_as_percent_of_the_mean_size": 32.5, "mean_absolute_difference_in_changes_between_members_as_percent_of_their_mean_size": 19.3}}}, {"quantity": "the mean of the two charges' relaxation energies, in eV", "methods_and_checks": ["DFT, in supercells of 120 to 224 sites, with the screened hybrid HSE06, r²SCAN with 1/ε∞ of exact exchange (DD-r²SCAN), the middle-range hybrid HISS and plain r²SCAN. Each has its own band edges and its own curves, along the line between the two charges' minima. A small v is a vacancy. These missed their lab check: 20 in HSE06, mostly in GaN, were too large by 0.17 eV on average (53% of their mean), as an offset and not a factor, though changes within a host were good to 28%."], "members": [{"member": "(+1/0)", "note": "HSE06's, DD-r²SCAN's, HISS's and r²SCAN's rest on an extended curve.", "HSE06": 0.18, "DD-r²SCAN": 0.2, "HISS": 0.23, "r²SCAN": 0.12}, {"member": "(0/-1)", "HSE06": 0.22, "DD-r²SCAN": 0.22, "HISS": 0.25, "r²SCAN": 0.17}], "agreement": {"margin": 0.03, "all methods": {"on_each_member's_sign": {"agree": 2, "disagree": 0}, "on_each_pair's_order": {"agree": 0, "disagree": 0}}, "DD-r²SCAN against HSE06": {"on_each_member's_sign": {"agree": 2, "disagree": 0}, "on_each_pair's_order": {"agree": 0, "disagree": 0}, "mean_difference": 0.01, "mean_absolute_difference_as_percent_of_the_mean_size": 5.0, "mean_absolute_difference_in_changes_between_members_as_percent_of_their_mean_size": 50.0}, "HISS against HSE06": {"on_each_member's_sign": {"agree": 2, "disagree": 0}, "on_each_pair's_order": {"agree": 0, "disagree": 0}, "mean_difference": 0.04, "mean_absolute_difference_as_percent_of_the_mean_size": 20.0, "mean_absolute_difference_in_changes_between_members_as_percent_of_their_mean_size": 50.0}, "r²SCAN against HSE06": {"on_each_member's_sign": {"agree": 2, "disagree": 0}, "on_each_pair's_order": {"disagree": 0}, "mean_difference": -0.055, "mean_absolute_difference_as_percent_of_the_mean_size": 27.5, "mean_absolute_difference_in_changes_between_members_as_percent_of_their_mean_size": 25.0}}}, {"quantity": "the classical barrier to capturing a hole, in eV, where the level is in the gap and the curves give one under 2.5", "methods_and_checks": ["DFT, in supercells of 120 to 224 sites, with the screened hybrid HSE06, r²SCAN with 1/ε∞ of exact exchange (DD-r²SCAN), the middle-range hybrid HISS and plain r²SCAN. Each has its own band edges and its own curves, along the line between the two charges' minima. A small v is a vacancy. These missed their lab check: half of 16 in HSE06 were 0.12 to 2.3 eV where the measured activation energy is under 0.09, so a high one doesn't show that the real capture is slow."], "members": [{"member": "(+1/0)", "note": "HSE06's, DD-r²SCAN's and HISS's rest on an extended curve.", "HSE06": 0.0, "DD-r²SCAN": 0.01, "HISS": 0.0, "r²SCAN": 0.01}, {"member": "(0/-1)", "note": "HSE06's, DD-r²SCAN's, HISS's and r²SCAN's rest on an extended curve."}]}]}